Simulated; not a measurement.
{"title": "Solution and diffusion of H in amorphous Ru₇₂B₂₈", "host": "amorphous Ru₇₂B₂₈", "guest": "H", "method": "Plane-wave PAW DFT in VASP 6.6.1, as means over periodic cells of 100 to 120 atoms that learned potentials quenched. The learned potential PET-MAD-S 1.6 mapped the guest's sites and hops. r²SCAN chose among them, and relaxed the lowest site and the highest saddle. PBEsol and RPBE are single points on those structures, scaled to their own volumes of the host, and may themselves prefer others. The searches, relaxations and vibrations used 400 eV, the k-point (¼, ¼, ¼), Gaussian smearing of 0.15 eV and, for most elements, cheaper PAW files. The final single points used 500 eV, a shifted 2×2×2 mesh and smearing of 0.1 eV, extrapolated to none, with the files H_GW, B_GW, Ru_pv. Atoms were moved without spin. r²SCAN's final run was repeated from starting moments for the glass alone, and for another structure if that or a rough test of its own gained over 0.01 eV. The lower counts, and the other methods have no spin. r²SCAN favours moments, so a few μB in a cell needn't mean that the real glass is magnetic. The potential's own forces on the glass alone were subtracted from it, and we added weak springs against the glass's rearrangements, which it puts too low. Sites and tops were ranked by DFT's single points, less the potential's estimate of their further relaxation, and it also chose the steps of DFT's relaxations. The highest saddle was converged on DFT's forces, has a negative curvature along its mode, and was relaxed to both sides. The energies of the other sites and tops are r²SCAN's single points at structures that the potential relaxed, and so are too high, and can lie over the converged saddle. The chain's neighbours and jumps are all the potential's, and its sample of places is spread evenly over the potential's ranking.", "lab_check": "Its check against measurements missed. With zero-point terms, the main method's activation energies for H's hops in Pd–Si, Pd–Cu–Si and Fe–Ni–B were off by +32, +43 and −3%, or 26% on average, for a mark of 25% that was set beforehand. Four of those six measurements are of local hops, and against the two of long-range diffusion ours are about 50 and 80% too high. Near room temperature D was too low in all four glasses, by about 4 times (Fe–Ni–B), 30 (Pd–Si), several hundred or more (Ni–P) and 10⁵ (Ni–Zr, whose samples had less Zr and a few per cent of H). As effective barriers those are 34% too high on average, for the same mark, and their differences between the glasses were worse than a guess of none. In Pd–Si, r²SCAN's solution energy matched one that we derived from an isotherm, which is unsure by about 30%, while PBEsol's was 140% deeper and RPBE's about zero. The measured Fe–Ni glasses mostly had P or Mo too. A sample's H may fill its deepest sites, and against heavily loaded Ni–Zr and Ti–Ni our activation energies are about 70% higher.", "known_errors": "Six cells with H, O or F were repeated in r²SCAN in four ways: on a 3×3×3 mesh, at 600 eV with more exact PAW files, relaxed on the final settings, and in a second program (our DFT code). The activation energy of diffusion moved by at most 0.08 eV or 6%, and the solution energy by at most 0.03 eV or 14% for H, and 0.11 eV or 3% for O and F. The search can err by more. A harder map, from another seed, changed neither energy in three cells with H. In six with O or F it left the solution energy alone, and changed the activation energy by −7 to +3%, or once by −13% through a fall of the glass's own. In three with Cl it moved the solution energy by −0.9 to +0.2 eV (up to 70%), and the activation energy by −8 to +39%. Relaxing four more sites in DFT gave a lower total energy in 2 of 12 cells with O or F, by 8 and 24% of the activation energy, perhaps through falls of the glass's own. No other guest had these tests. They came before a further search, with the guest in each host atom's place, which a cell names if it had it. Between the cells of one glass, the activation energy of diffusion has a standard deviation of about 15%. The solution energy's is 0.06 eV for H in alloys and 0.2 eV in nitrides and carbides (of a typical 0.4 eV), 0.2 to 0.3 eV for N, O and F (about 10%), 0.3 to 0.4 eV for B, C and Cl (35 to 50%), and 0.2, 0.45 and 0.7 eV for He, S and Ar (about 20%). Br's is 0.7 eV, as large as its typical value. A smaller difference between two hosts may be chance.", "the_host": {"cells": "3 periodic cells with no surface, chosen from four or five for a low energy and no strong Bragg peak, though so small a cell can be partly ordered or demixed. Learned potentials quenched them from the melt (NEP89, under 1 GPa, at about 10, 40 and 600 K/ps). The learned PET-MAD-S 1.6 annealed each briefly and kept whichever of 270 or more local disturbances, swaps of unlike atoms among them, lowered it, and r²SCAN relaxed it to about zero stress, in our DFT code, which also gave its density and modulus. Such a glass can still settle further, and a deposited film can be more porous, less pure or crystalline.", "atoms_in_a_cell": {"B": 30, "Ru": 78}, "density_g_cm3": 10.73, "rough_bulk_modulus_GPa": 310.0}, "definitions": "The guest is one added, neutral atom in a cell of fixed size. No atom is taken out, so a slow reaction with the film could end lower. Its solution energy is that of the lowest site found, over the glass and one atom's share of H₂ gas, in the same method. The activation energy of permeation is that of the highest saddle on the lowest chain of hops found that repeats without end, in whichever direction is easiest, from the same zero, and can be negative. That of diffusion is the difference of the two. Both are for a dilute guest that has found the lowest site, with no pores, surfaces or other guests, and none of the three includes vibrations. A chain restores the glass once in each period, so any easier way that leaves it changed, as by trading places with its atoms, is missed. Sites at which the potential shows that the glass has had a fall of its own aren't used. Where DFT still finds that the glass's moves at the site or the saddle lower it without the guest, that energy counts from the lower glass. The guest's own damage can hide such a fall, and none is taken out of the total energies of the chain and the other places. Vibrations are the guest's own, harmonic, with the host held, and at the saddle the two highest count. All three can be real there, since the unstable mode also moves the host. A zero-point term is to be added to its energy. D can be off by several orders of magnitude, and by most when cold. It's the chain's mean squared jump times the quantum harmonic rate from the lowest site over the highest saddle, with no tunnelling, no other sites filled and no other saddles. Its mean over the cells is geometric. A partial volume comes from the rise in pressure and the host's rough bulk modulus, and so does the estimated change at a relaxed volume, which isn't included in any value. Neighbours are at most 15% farther than the nearest atom, or 28% once each distance is divided by the sum of the two covalent radii. atoms_near gives the x, y and z from the guest, in Å, of the atoms within 3.4 Å. Charges are Bader's.", "means_over_the_cells": {"solution_energy_eV": {"r²SCAN": 0.02, "PBEsol": -0.19, "RPBE": 0.17}, "activation_energy_of_permeation_eV": {"r²SCAN": 0.71, "PBEsol": 0.57, "RPBE": 0.79}, "activation_energy_of_diffusion_eV": {"r²SCAN": 0.68, "PBEsol": 0.76, "RPBE": 0.63}, "zero-point_terms_eV": {"r²SCAN": {"solution_energy": 0.01, "activation_energy_of_permeation": 0.06, "activation_energy_of_diffusion": 0.05}}, "log10_of_D_in_m²_per_s": {"25 °C": {"r²SCAN": -19.3, "PBEsol": -20.6, "RPBE": -18.4, "spread": 2.2}, "100 °C": {"r²SCAN": -16.7, "PBEsol": -17.8, "RPBE": -16.0, "spread": 1.8}, "400 °C": {"r²SCAN": -12.3, "PBEsol": -12.8, "RPBE": -11.9, "spread": 1.0}}, "log10_of_the_ideal_gas's_pressure_in_bar_that_half_fills_the_lowest_site": {"25 °C": {"r²SCAN": 6.3, "PBEsol": -1.0, "RPBE": 11.1, "spread": 12.1}, "100 °C": {"r²SCAN": 6.3, "PBEsol": 0.5, "RPBE": 10.2, "spread": 9.7}, "400 °C": {"r²SCAN": 6.4, "PBEsol": 3.2, "RPBE": 8.5, "spread": 5.4}}}, "methods_agree_on_the_sign_of": {"solution_energy": false, "activation_energy_of_permeation": true}, "methods'_spread_as_a_%_of_the_activation_energy_of_diffusion": 19, "by_cell": {"cell 1": {"search": "On the potential, 431 starts, 100 shakes of the lower sites and 244 rough paths gave sites at 139 places over 1 Å apart, and 51 saddles. No saddles were found to join 1 of the paths that were refined, which count by their highest points.", "solution_energy_eV": {"r²SCAN": 0.0, "PBEsol": -0.21, "RPBE": 0.15}, "activation_energy_of_permeation_eV": {"r²SCAN": 0.66, "PBEsol": 0.51, "RPBE": 0.75}, "activation_energy_of_diffusion_eV": {"r²SCAN": 0.66, "PBEsol": 0.73, "RPBE": 0.6}, "r²SCAN": {"lowest_site": {"neighbours_Å": "Ru 1.81, Ru 1.88, Ru 1.93, Ru 2.16", "charge_e": -0.17, "cell's_moment_μB": {"with_the_guest": 0.0, "glass_alone": 0.0}, "wavenumbers_per_cm": "679, 845, 889", "partial_volume_Å³": 1.7, "estimated_change_at_a_relaxed_volume_eV": -0.01, "host's_largest_move_Å": "Ru 0.07", "without_the_guest": "the glass relaxes back", "atoms_near": "Ru 0.45 -1.75 -0.17; Ru 0.15 0.52 -1.80; Ru 1.63 0.97 0.37; Ru -0.89 1.17 1.59; Ru -0.94 -1.59 2.02; B 1.61 -1.05 -1.97; Ru -2.45 -1.23 -0.32; B -0.78 -1.59 -2.12; Ru -2.12 1.67 -0.76; Ru 1.58 -0.70 2.25; Ru 0.08 2.99 -0.20; B -2.59 -0.27 1.58; B 1.19 1.60 2.38; Ru 3.02 -1.33 -0.34"}, "highest_saddle": {"neighbours_Å": "Ru 1.71, Ru 1.74, Ru 1.76, B 1.93", "charge_e": -0.2, "cell's_moment_μB": {"with_the_guest": 0.0, "glass_alone": 0.0}, "wavenumbers_per_cm": "146i, 1320, 1616", "partial_volume_Å³": 3.6, "estimated_change_at_a_relaxed_volume_eV": -0.03, "host's_largest_move_Å": "Ru 0.28", "without_the_guest": "the glass relaxes back", "atoms_near": "Ru -0.44 -0.39 -1.60; Ru 1.02 -1.04 0.96; Ru -1.25 0.99 0.75; B 1.07 1.22 1.05; Ru 1.89 0.78 -0.87; B -0.74 -2.43 1.00; Ru -2.48 -1.33 -0.27; Ru -1.78 -1.05 2.22; B 0.19 -0.82 2.95; Ru 0.37 3.08 -0.29; Ru -2.05 1.59 -1.72; Ru 0.52 1.93 -2.75"}, "total_energies_over_the_lowest_site's_on_the_searches'_settings_eV": {"an_even_sample_of_the_places": [["5 Ru", 0.16], ["4 Ru", 0.36], ["4 Ru", 0.48], ["5 Ru", 0.59], ["4 Ru", 0.64], ["4 Ru", 0.81], ["1 B, 4 Ru", 0.78], ["1 B, 4 Ru", 0.85], ["1 B, 3 Ru", 0.91], ["1 B, 3 Ru", 1.35]], "one_period_of_the_chain": [{"from": "1 B, 5 Ru", "site_eV": 0.54, "jump_Å": 1.5, "through": "3 Ru", "converged_saddle_eV": 0.72}, {"from": "1 B, 4 Ru", "site_eV": 0.74, "jump_Å": 1.5, "through": "1 B, 4 Ru", "top_eV": 0.72}, {"from": "6 Ru", "site_eV": 0.27, "jump_Å": 1.6, "through": "3 Ru", "top_eV": 0.5}, {"from": "5 Ru", "site_eV": 0.39, "jump_Å": 1.7, "through": "3 Ru", "top_eV": 0.67}, {"from": "4 Ru", "site_eV": 0.55, "jump_Å": 1.6, "through": "3 Ru", "top_eV": 0.65}, {"from": "5 Ru", "site_eV": 0.37, "jump_Å": 0.5, "through": "6 Ru", "top_eV": 0.36}, {"from": "5 Ru", "site_eV": 0.36, "jump_Å": 0.9, "through": "5 Ru", "top_eV": 0.37}, {"from": "5 Ru", "site_eV": 0.36, "jump_Å": 2.7, "through": "3 Ru", "top_eV": 0.65}, {"from": "6 Ru", "site_eV": 0.32, "jump_Å": 1.4, "through": "4 Ru", "top_eV": 0.61}, {"from": "4 Ru", "site_eV": 0.54, "jump_Å": 1.9, "through": "3 Ru", "top_eV": 0.66}, {"from": "5 Ru", "site_eV": 0.26, "jump_Å": 1.7, "through": "3 Ru", "top_eV": 0.47}, {"from": "5 Ru", "site_eV": 0.38, "jump_Å": 1.0, "through": "5 Ru", "top_eV": 0.48}, {"from": "4 Ru", "site_eV": 0.44, "jump_Å": 0.9, "through": "4 Ru", "top_eV": 0.5}, {"from": "4 Ru", "site_eV": 0.44, "jump_Å": 1.4, "through": "4 Ru", "top_eV": 0.46}, {"from": "4 Ru", "site_eV": 0.1, "jump_Å": 1.1, "through": "3 Ru", "top_eV": 0.2}, {"from": "5 Ru", "site_eV": 0.16, "jump_Å": 2.7, "through": "3 Ru", "top_eV": 0.64}, {"from": "6 Ru", "site_eV": 0.27, "jump_Å": 2.0, "through": "3 Ru", "top_eV": 0.45}, {"from": "4 Ru", "site_eV": 0.1, "jump_Å": 1.2, "through": "4 Ru", "rough_path's_top_eV": 0.1}, {"from": "3 Ru", "site_eV": 0.08, "jump_Å": 0.7, "saddle": "none on the potential"}, {"from": "5 Ru", "site_eV": 0.09, "jump_Å": 2.6, "through": "3 Ru", "top_eV": 0.7}, {"from": "5 Ru", "site_eV": 0.59, "jump_Å": 0.1, "through": "5 Ru", "top_eV": 0.55}]}}}, "cell 2": {"search": "On the potential, 432 starts, 100 shakes of the lower sites and 273 rough paths gave sites at 147 places over 1 Å apart, and 37 saddles. No saddles were found to join 2 of the paths that were refined, which count by their highest points.", "solution_energy_eV": {"r²SCAN": 0.16, "PBEsol": -0.06, "RPBE": 0.28}, "activation_energy_of_permeation_eV": {"r²SCAN": 0.73, "PBEsol": 0.59, "RPBE": 0.81}, "activation_energy_of_diffusion_eV": {"r²SCAN": 0.56, "PBEsol": 0.65, "RPBE": 0.53}, "r²SCAN": {"lowest_site": {"neighbours_Å": "Ru 1.88, Ru 1.91, Ru 1.91, Ru 1.97, Ru 2.29", "charge_e": -0.19, "cell's_moment_μB": {"with_the_guest": 0.0, "glass_alone": 0.0}, "wavenumbers_per_cm": "661, 773, 907", "partial_volume_Å³": 2.0, "estimated_change_at_a_relaxed_volume_eV": -0.01, "host's_largest_move_Å": "Ru 0.18", "without_the_guest": "the glass relaxes back", "atoms_near": "Ru -1.44 0.99 0.69; Ru -0.02 0.89 -1.68; Ru 1.50 1.00 0.63; Ru 0.19 -1.40 1.38; Ru -0.04 -1.87 -1.33; Ru 2.29 -0.55 -1.23; Ru -2.22 -1.53 0.28; B -1.72 -0.80 -2.00; B 1.62 -2.35 -0.02; B 0.10 -0.63 -3.12; B -0.64 -3.14 0.43; Ru 0.24 1.94 2.62; Ru -2.62 1.11 -1.80"}, "highest_saddle": {"neighbours_Å": "Ru 1.67, Ru 1.69, Ru 1.75", "charge_e": -0.22, "cell's_moment_μB": {"with_the_guest": 0.0, "glass_alone": 0.0}, "wavenumbers_per_cm": "648i, 1435, 1921", "partial_volume_Å³": 3.7, "estimated_change_at_a_relaxed_volume_eV": -0.03, "host's_largest_move_Å": "Ru 0.22", "without_the_guest": "the glass relaxes back", "atoms_near": "Ru -1.32 1.02 0.08; Ru 0.27 -1.65 -0.27; Ru 1.41 1.02 0.12; Ru -0.17 -0.04 2.32; B 2.33 -0.89 -0.11; Ru -1.23 -0.08 -2.36; Ru -2.10 -1.29 1.04; B 0.14 2.76 0.08; Ru 0.00 2.31 -1.97; Ru 2.13 0.00 -2.22; B -3.01 -0.12 -0.76; Ru 0.17 2.45 2.11; Ru 1.79 -1.60 2.19"}, "total_energies_over_the_lowest_site's_on_the_searches'_settings_eV": {"an_even_sample_of_the_places": [["4 Ru", 0.09], ["1 B, 3 Ru", 0.27], ["1 B, 4 Ru", 0.38], ["4 Ru", 0.4], ["1 B, 4 Ru", 0.51], ["4 Ru", 0.57], ["4 Ru", 0.69], ["1 B, 4 Ru", 0.77], ["4 Ru", 0.69], ["1 B, 3 Ru", 1.07]], "one_period_of_the_chain": [{"from": "6 Ru", "site_eV": 0.06, "jump_Å": 1.9, "through": "3 Ru", "converged_saddle_eV": 0.59}, {"from": "4 Ru", "site_eV": 0.46, "jump_Å": 0.7, "through": "5 Ru", "top_eV": 0.49}, {"from": "4 Ru", "site_eV": 0.46, "jump_Å": 2.3, "through": "4 Ru", "top_eV": 0.54}, {"from": "5 Ru", "site_eV": 0.12, "jump_Å": 2.1, "through": "3 Ru", "top_eV": 0.54}, {"from": "1 B, 4 Ru", "site_eV": 0.52, "jump_Å": 1.0, "through": "1 B, 4 Ru", "top_eV": 0.58}, {"from": "4 Ru", "site_eV": 0.43, "jump_Å": 1.1, "through": "4 Ru", "top_eV": 0.49}, {"from": "4 Ru", "site_eV": 0.34, "jump_Å": 0.9, "through": "4 Ru", "top_eV": 0.36}, {"from": "4 Ru", "site_eV": 0.34, "jump_Å": 0.5, "through": "5 Ru", "top_eV": 0.34}, {"from": "4 Ru", "site_eV": 0.33, "jump_Å": 1.2, "through": "3 Ru", "top_eV": 0.45}, {"from": "4 Ru", "site_eV": 0.3, "jump_Å": 0.7, "through": "3 Ru", "top_eV": 0.32}, {"from": "4 Ru", "site_eV": 0.31, "jump_Å": 0.8, "through": "5 Ru", "top_eV": 0.31}, {"from": "4 Ru", "site_eV": 0.27, "jump_Å": 1.8, "through": "3 Ru", "top_eV": 0.37}, {"from": "5 Ru", "site_eV": 0.02, "jump_Å": 1.7, "through": "3 Ru", "top_eV": 0.19}, {"from": "5 Ru", "site_eV": 0.14, "jump_Å": 1.7, "through": "3 Ru", "top_eV": 0.27}, {"from": "4 Ru", "site_eV": 0.15, "jump_Å": 1.1, "through": "5 Ru", "top_eV": 0.17}, {"from": "6 Ru", "site_eV": 0.12, "jump_Å": 1.8, "through": "3 Ru", "top_eV": 0.33}, {"from": "5 Ru", "site_eV": 0.17, "jump_Å": 2.3, "through": "5 Ru", "top_eV": 0.28}, {"from": "4 Ru", "site_eV": 0.12, "jump_Å": 0.9, "through": "5 Ru", "top_eV": 0.14}, {"from": "4 Ru", "site_eV": 0.12, "jump_Å": 0.7, "through": "5 Ru", "top_eV": 0.12}, {"from": "4 Ru", "site_eV": 0.14, "jump_Å": 2.0, "through": "4 Ru", "rough_path's_top_eV": 0.2}, {"from": "4 Ru", "site_eV": 0.08, "jump_Å": 1.1, "through": "3 Ru", "top_eV": 0.11}]}}}, "cell 3": {"search": "On the potential, 428 starts, 100 shakes of the lower sites and 469 rough paths gave sites at 102 places over 1 Å apart, and 68 saddles. No saddles were found to join 38 of the paths that were refined, which count by their highest points. Of its 243 minima, 83 weren't used, as the glass there had made a move that, on the potential, also lowers it without the guest.", "solution_energy_eV": {"r²SCAN": -0.09, "PBEsol": -0.3, "RPBE": 0.07}, "activation_energy_of_permeation_eV": {"r²SCAN": 0.73, "PBEsol": 0.6, "RPBE": 0.83}, "activation_energy_of_diffusion_eV": {"r²SCAN": 0.82, "PBEsol": 0.9, "RPBE": 0.76}, "r²SCAN": {"lowest_site": {"neighbours_Å": "Ru 1.80, Ru 1.91, Ru 1.98, Ru 2.07", "charge_e": -0.17, "cell's_moment_μB": {"with_the_guest": 0.0, "glass_alone": 0.0}, "wavenumbers_per_cm": "391, 721, 1157", "partial_volume_Å³": 1.5, "estimated_change_at_a_relaxed_volume_eV": -0.01, "host's_largest_move_Å": "B 0.05", "without_the_guest": "the glass relaxes back", "atoms_near": "Ru -0.90 -1.38 -0.72; Ru -1.21 0.39 1.42; Ru 1.57 1.18 0.31; Ru 0.33 0.59 -1.95; Ru 1.77 -1.49 -0.77; Ru -1.05 2.28 -0.41; B -1.45 -1.79 1.39; B 0.09 2.19 1.60; B 2.64 0.43 -1.51; B -1.66 1.38 -2.26; Ru -3.02 0.52 -0.69; Ru 0.53 -2.95 1.11; Ru 0.95 0.81 2.97; Ru 2.34 -1.07 2.01; B 0.23 -3.07 -1.34"}, "highest_saddle": {"neighbours_Å": "Ru 1.69, Ru 1.70, Ru 1.78", "charge_e": -0.2, "cell's_moment_μB": {"with_the_guest": 0.0, "glass_alone": 0.0}, "wavenumbers_per_cm": "500i, 1290, 1873", "partial_volume_Å³": 3.6, "estimated_change_at_a_relaxed_volume_eV": -0.04, "host's_largest_move_Å": "B 0.32", "without_the_guest": "the glass relaxes back", "atoms_near": "Ru 1.58 -0.45 -0.38; Ru -1.37 0.43 -0.92; Ru -0.50 0.13 1.70; B 1.56 0.87 1.50; Ru -0.68 -2.21 -0.35; B -2.12 -1.13 0.92; B -1.52 2.06 0.53; B 1.52 1.67 -1.40; Ru -0.03 -0.80 -2.70; Ru 0.46 2.72 1.23; B 2.01 0.16 -2.35; B -1.02 1.28 -2.77; Ru 1.46 -2.15 1.91; Ru -0.34 2.92 -1.39"}, "total_energies_over_the_lowest_site's_on_the_searches'_settings_eV": {"an_even_sample_of_the_places": [["5 Ru", 0.4], ["4 Ru", 0.38], ["2 Ru", 0.53], ["1 B, 3 Ru", 0.63], ["3 Ru", 1.1], ["4 Ru", 0.68], ["4 Ru", 0.76], ["1 B, 4 Ru", 0.92], ["1 B, 5 Ru", 0.97], ["1 B, 2 Ru", 1.27]], "one_period_of_the_chain": [{"from": "3 Ru", "site_eV": 0.6, "jump_Å": 2.5, "through": "3 Ru", "converged_saddle_eV": 0.79}, {"from": "4 Ru", "site_eV": 0.64, "jump_Å": 1.1, "through": "4 Ru", "top_eV": 0.63}, {"from": "4 Ru", "site_eV": 0.32, "jump_Å": 1.0, "through": "3 Ru", "top_eV": 0.38}, {"from": "4 Ru", "site_eV": 0.36, "jump_Å": 1.3, "through": "4 Ru", "top_eV": 0.51}, {"from": "5 Ru", "site_eV": 0.43, "jump_Å": 1.7, "through": "3 Ru", "top_eV": 0.59}, {"from": "4 Ru", "site_eV": 0.21, "jump_Å": 0.8, "through": "4 Ru", "top_eV": 0.21}, {"from": "3 Ru", "site_eV": 0.1, "jump_Å": 2.0, "through": "3 Ru", "top_eV": 0.52}, {"from": "4 Ru", "site_eV": 0.45, "jump_Å": 0.0, "through": "4 Ru", "top_eV": 0.58}, {"from": "4 Ru", "site_eV": 0.55, "jump_Å": 0.9, "through": "5 Ru", "top_eV": 0.61}, {"from": "4 Ru", "site_eV": 0.6, "jump_Å": 1.8, "through": "3 Ru", "top_eV": 0.71}, {"from": "4 Ru", "site_eV": 0.31, "jump_Å": 1.3, "through": "2 Ru", "rough_path's_top_eV": 0.59}]}}}}, "run_times": ["r²SCAN relaxation of the glass alone, in VASP, 3 runs (108 atoms): 470 to 600 s each on 16 vCPUs (AMD EPYC, Intel Xeon).", "a map of the guest's sites and hops on the learned potential PET-MAD-S 1.6, 3 runs (109 atoms): 1,487 to 4,393 s each on 32 vCPUs (AMD EPYC, Intel Xeon).", "r²SCAN single points, relaxations and vibrations at the guest's sites, in VASP, 3 runs (109 atoms): 1,357 to 2,696 s each on 32 vCPUs (AMD EPYC).", "final r²SCAN single point without spin, in VASP, 9 runs (108 to 109 atoms): 1,006 to 1,578 s each on 32 vCPUs (AMD EPYC, Intel Xeon).", "final r²SCAN single point with spin, in VASP, 3 runs (108 atoms): 2,206 to 3,525 s each on 32 vCPUs (AMD EPYC, Intel Xeon).", "r²SCAN single points with and without spin, in VASP, 6 runs (109 atoms): 412 to 1,150 s each on 16 vCPUs (AMD EPYC, Intel Xeon).", "final PBEsol single point without spin, in VASP, 9 runs (108 to 109 atoms): 406 to 782 s each on 32 vCPUs (AMD EPYC, Intel Xeon).", "final RPBE single point without spin, in VASP, 9 runs (108 to 109 atoms): 412 to 697 s each on 32 vCPUs (AMD EPYC, Intel Xeon).", "r²SCAN relaxation of the glass with its guest taken out, in VASP, 6 runs (108 atoms): 287 to 814 s each on 16 vCPUs (AMD EPYC, Intel Xeon).", "r²SCAN single points, saddles and vibrations along the guest's chains of hops, in VASP, 3 runs (109 atoms): 5,049 to 14,243 s each on 32 vCPUs (AMD EPYC).", "r²SCAN single points of the guest's gas or crystal, in VASP (2 atoms): 302 s on 16 vCPUs (AMD EPYC).", "PBEsol single points of the guest's gas or crystal, in VASP (2 atoms): 202 s on 16 vCPUs (AMD EPYC).", "RPBE single points of the guest's gas or crystal, in VASP (2 atoms): 217 s on 16 vCPUs (AMD EPYC)."]}